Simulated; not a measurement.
{"material": "amorphous SrTiO₃", "defect": "Ta in place of Ti", "method": "These results are calculated by density functional theory, in the hybrid HSE06 unless a key names another functional. The film is modelled by 6 periodic cells, with no surface, which were chosen from 8 for a low energy and a wide gap. First the learned potential PET-MAD-S 1.6 quenched them from the melt at about 60 K/ps, with springs to keep hot anions from pairing. r²SCAN then aged each by keeping whichever of over 100 local disturbances lowered it, and r²SCAN+rVV10 relaxed it to zero stress. Plain r²SCAN then relaxed its atoms once more. Each site is a random Ti atom of a cell. The film only relaxes about the defect, and isn't melted or annealed with it, so an impurity that was there during growth may be bonded otherwise. Our plane-wave PAW DFT code relaxed each charge at fixed volume and spin, first in r²SCAN (500 eV) from distorted starts and from the neighbouring charges' structures, and then in HSE06 (450 eV) from the best of those, at Γ. Spin–orbit coupling and zero-point motion are left out. Charged cells have Kumagai and Oba's correction, and vertical levels that of Gake et al., both in our own code, with the film's dielectric constants from perturbation theory in r²SCAN, at Γ in one to three of its cells.", "known_error": "In our tests, mostly on vacancies, H and main-group guests in oxides and nitrides, a site's thermodynamic level in HSE06 moved by 0.05 eV in VASP at the same structures (root mean square), by 0.2 in a cell four times as large, and by 0.2 with 60% more starts, which moved a mean of six sites by 0.1. Most hardly moved, and a few by 1 eV or more. Those starts moved HSE06's vertical levels by 0.4 eV, and formation energies in both HSE06 and r²SCAN by 0.2, apart from two sites in Si₃N₄. Where we compared them, HSE06's gaps of such cells lay from about 1.5 eV under measured ones (SiO₂ and AlN) to about 1 over (Nb₂O₅), so whether a level near an edge is in a real film's gap isn't settled.", "check_against_measurements": "In HSE06, eleven vertical levels in amorphous oxides were 0.9 eV from measured absorption, photoemission and detrapping energies (root mean square), which misses our bar of 0.6, though an absorption also has the attraction that these leave out. The error in a change was 1.2 eV, against 2.1 for predicting none. HSE06's thermodynamic levels in two silicate glasses failed against redox potentials in melts: under 80% of pairs were in order, and changes were worse than predicting none. A melt compensates each charge and these cells don't, and the errors follow the defect's charge, by about 1 eV for each unit.", "definitions": "A level is the Fermi level at which two relaxed charges are equal in energy, whatever barrier lies between them. A vertical level keeps the atoms of its first charge, and has no attraction between electron and hole. Each method's edges are its own highest filled and lowest empty levels of the same cell with nothing added. They can be tail states, and they and the film's own traps can lie on the miscoordinated atoms that a fast quench leaves. U is the level at which a charge gains an electron less that at which it loses one. It is given only at sites where every carrier is on or beside the defect, and the spin on the Ta changes in both steps with no bond between anions made or broken, so its mean needn't be the difference of the mean levels. A carrier counts as spread if under about half of it lies in a sphere of 15 atoms' volume. So small a cell can't hold a shallow, hydrogen-like state. A state with no unpaired electron is spin-restricted. Each method has its own state of each charge, which is the lowest that it found, except that one with a spread carrier has to be 0.7 eV lower to count, and one with a carrier trapped elsewhere 0.5 eV. Charges that weren't tried can be lower, as the film itself can trap further carriers. A bond is any contact within 0.45 Å of the covalent radii's sum that no third atom bridges at over 80°. Formation energies have the Fermi level at the method's own valence edge, and exchange atoms with bcc Ta and ω-Ti. They leave out what the glass itself gained, where undoing the defect shows a gain. If the Ta held all the change, its formal valence would be the charge plus 4. An atom's spin or share is that in its Voronoi cell.", "charges_tried": ["+1", "0", "−1"], "site": "4 of 6", "place_angstrom": [2.33, 1.12, 2.14], "bonds_of_the_Ti_that_was_there_in_r2scan": "O at 1.77, O at 1.83, O at 1.93, O at 1.95, O at 2.22, O at 2.67 Å", "the_host_cells_atoms_by_number_of_bonds_in_r2scan": {"O": {"2": 1, "3": 5, "4": 33, "5": 22, "6": 2}, "Sr": {"6": 5, "7": 6, "8": 7, "9": 2, "11": 1}, "Ti": {"5": 8, "6": 13}}, "structure_before_relaxing_made_from_the_r2scan_host": {"lattice_angstrom": [[11.623, 0.086, 0.203], [0.08, 11.155, -0.234], [0.199, -0.234, 11.164]], "positions_angstrom": {"O1": [11.11, 8.14, 3.81], "O2": [3.4, 0.65, 3.55], "O3": [3.21, 3.46, 8.65], "O4": [3.97, 2.57, 1.75], "O5": [3.68, 6.94, 3.27], "O6": [11.49, 10.85, 5.06], "O7": [1.55, 6.43, 5.13], "O8": [6.95, 2.61, 6.33], "O9": [7.47, 6.14, 0.04], "O10": [7.49, 2.05, 10.64], "O11": [10.13, 10.28, 2.56], "O12": [7.24, 10.14, 2.81], "O13": [3.81, 10.5, 0.5], "O14": [6.5, 9.75, 10.36], "O15": [1.1, 6.54, 2.18], "O16": [7.29, 4.49, 8.95], "O17": [10.37, 5.46, 4.07], "O18": [10.84, 2.61, 5.48], "O19": [9.62, 5.87, 9.47], "O20": [6.92, 5.01, 4.86], "O21": [10.44, 7.16, 7.26], "O22": [8.85, 0.82, 4.83], "O23": [1.67, 3.46, 6.58], "O24": [8.97, 4.5, 6.59], "O25": [1.11, 10.82, 2.01], "O26": [4.11, 9.79, 8.97], "O27": [4.5, 1.27, 10.24], "O28": [3.69, 7.41, 7.59], "O29": [6.47, 0.23, 7.85], "O30": [5.44, 8.29, 1.17], "O31": [1.37, 2.44, 2.83], "O32": [5.07, 9.1, 5.41], "O33": [5.28, 3.84, 10.75], "O34": [1.53, -1.08, 10.09], "O35": [9.07, 6.86, 1.97], "O36": [2.56, 4.17, 11.43], "O37": [2.23, 0.94, 8.79], "O38": [6.06, 7.23, 9.67], "O39": [6.73, 4.07, 1.74], "O40": [2.04, 1.56, 0.28], "O41": [11.88, 12.34, 7.32], "O42": [1.95, 9.81, 7.21], "O43": [1.0, 7.49, 8.68], "O44": [10.41, 7.88, -0.2], "O45": [7.34, 1.69, 2.69], "O46": [6.11, 0.27, 5.12], "O47": [1.86, 9.1, 3.93], "O48": [3.98, 2.0, 6.27], "O49": [5.12, 4.59, 7.12], "O50": [0.36, 3.55, 9.21], "O51": [10.92, 9.75, 8.68], "O52": [8.57, 8.22, 9.12], "O53": [8.54, 11.24, 0.61], "O54": [9.89, 2.08, 2.1], "O55": [6.88, 7.75, 4.09], "O56": [3.34, 7.62, 10.31], "O57": [10.95, 5.43, 1.13], "O58": [10.36, 1.29, 10.52], "O59": [9.04, 1.12, 7.44], "O60": [7.16, 6.52, 7.28], "O61": [9.22, 3.81, 11.27], "O62": [7.91, 9.56, 5.97], "O63": [3.8, 4.24, 4.76], "Sr64": [2.61, 4.55, 2.73], "Sr65": [7.93, 8.8, 0.78], "Sr66": [4.36, 5.59, 9.25], "Sr67": [5.87, 0.79, 0.88], "Sr68": [6.24, 6.29, 2.4], "Sr69": [6.28, 8.84, 7.84], "Sr70": [0.44, 8.44, 6.09], "Sr71": [8.75, 7.08, 5.44], "Sr72": [4.78, 6.62, 5.5], "Sr73": [5.73, 2.47, 8.61], "Sr74": [0.3, 2.85, 11.68], "Sr75": [4.07, -0.26, 6.91], "Sr76": [9.58, 3.28, 8.81], "Sr77": [4.07, 9.48, 2.87], "Sr78": [11.09, 10.5, 0.31], "Sr79": [11.42, 5.0, 6.3], "Sr80": [5.34, 2.36, 4.06], "Sr81": [8.9, 3.42, 4.0], "Sr82": [13.21, 1.59, 5.3], "Sr83": [8.6, 10.82, 9.1], "Sr84": [1.09, 6.52, -0.32], "Ti85": [5.09, 8.64, 10.75], "Ti86": [7.66, 6.33, 9.13], "Ti87": [6.98, 4.16, 0.04], "Ti88": [10.41, 7.78, 8.99], "Ti89": [8.44, 0.3, 2.99], "Ti90": [7.17, 4.59, 6.58], "Ti91": [0.86, 10.81, 8.22], "Ti92": [10.32, 1.08, 6.12], "Ti93": [1.6, 2.68, 8.3], "Ti94": [11.67, 9.97, 3.46], "Ti95": [2.65, 8.35, 8.69], "Ti96": [6.72, 9.48, 4.64], "Ti97": [7.35, 0.8, 6.34], "Ti98": [3.55, 3.05, 0.04], "Ti99": [3.61, 3.7, 6.47], "Ti100": [8.92, 1.93, 0.59], "Ti101": [10.75, 6.55, 2.76], "Ti102": [1.93, 7.31, 3.64], "Ti103": [9.43, 5.97, 0.23], "Ti104": [3.28, 11.07, 10.12], "Ta105": [2.33, 1.12, 2.14]}}, "gap_in_hse06_ev": 4.8, "gap_in_r2scan_ev": 3.43, "levels": [{"charges": "+1/0", "above_valence_edge_in_hse06_ev": 3.86, "below_conduction_edge_in_hse06_ev": 0.94, "above_valence_edge_in_r2scan_ev": 3.25, "notes_on_hse06": ["Here a carrier lies mainly on the film's atoms beyond the defect's first neighbours at charge 0, in a trap that the film has anyway or that the defect made."]}, {"charges": "0/−1", "above_valence_edge_in_hse06_ev": 4.01, "below_conduction_edge_in_hse06_ev": 0.79, "above_valence_edge_in_r2scan_ev": 3.37, "notes_on_hse06": ["Here a carrier lies mainly on the film's atoms beyond the defect's first neighbours at charge 0 and −1, in a trap that the film has anyway or that the defect made."]}], "states_in_hse06": [{"charge": "+1", "unpaired_electrons": 0, "lowest_of_the_charges_tried_at_fermi_levels": "below 3.86 eV", "formation_energy_in_r2scan_ev": -1.86, "correction_included_in_hse06_ev": 0.17, "bonds_of_the_added_Ta": "O at 1.88, O at 1.89, O at 1.98, O at 2.01, O at 2.11, O at 2.14 Å", "unpaired_electrons_tried_in_either_method": [0], "starts": {"HSE06": 2, "r²SCAN": 6}, "largest_force_ev_per_angstrom": 0.038, "relaxed_positions_of_atoms_that_moved_over_0.15_angstrom": {"O3": [3.21, 3.35, 8.91], "O4": [3.92, 2.5, 1.61], "O13": [3.62, 10.79, 0.64], "O40": [1.96, 1.65, 0.14], "Ti85": [5.15, 8.52, 10.67], "Ti98": [3.5, 3.13, -0.15], "Ta105": [2.42, 1.07, 2.01]}}, {"charge": "0", "unpaired_electrons": 1, "carriers": "some trapped elsewhere in the film", "lowest_of_the_charges_tried_at_fermi_levels": "above 3.86 eV and below 4.01 eV", "formation_energy_in_r2scan_ev": 1.39, "bonds_of_the_added_Ta": "O at 1.88, O at 1.89, O at 1.99, O at 2.02, O at 2.06, O at 2.13 Å", "atoms_with_most_spin": [{"atom": "Ti86", "spin": 0.83, "from_the_added_atom_angstrom": 8.4, "bonds": "O at 1.94, O at 2.05, O at 2.07, O at 2.10, O at 2.13, O at 2.17 Å"}], "other_minima": [{"uncorrected_energy_over_this_in_hse06_ev": 0.22, "unpaired_electrons": 1}], "unpaired_electrons_tried_in_either_method": [1], "starts": {"HSE06": 2, "r²SCAN": 8}, "largest_force_ev_per_angstrom": 0.024, "relaxed_positions_of_atoms_that_moved_over_0.15_angstrom": {"O3": [3.16, 3.32, 8.91], "O4": [3.88, 2.51, 1.54], "O13": [3.59, 10.8, 0.62], "O19": [9.74, 5.93, 9.68], "O37": [2.29, 0.86, 8.68], "O39": [6.45, 4.07, 1.72], "O40": [1.91, 1.64, 0.11], "O44": [10.55, 8.32, -0.28], "O50": [0.31, 3.4, 9.17], "O51": [10.94, 9.77, 8.5], "O61": [9.12, 3.76, 11.4], "Sr64": [2.75, 4.55, 2.58], "Sr78": [11.12, 10.66, 0.3], "Sr84": [1.02, 6.73, -0.27], "Ti87": [6.81, 4.13, 0.05], "Ti98": [3.41, 3.13, -0.24], "Ti103": [9.29, 5.8, 0.3], "Ta105": [2.44, 1.1, 1.98]}}, {"charge": "−1", "unpaired_electrons": 2, "carriers": "some trapped elsewhere in the film", "lowest_of_the_charges_tried_at_fermi_levels": "above 4.01 eV", "formation_energy_in_r2scan_ev": 4.76, "correction_included_in_hse06_ev": 0.11, "bonds_of_the_added_Ta": "O at 1.88, O at 1.91, O at 1.96, O at 2.02, O at 2.06, O at 2.16 Å", "atoms_with_most_spin": [{"atom": "Ti98", "spin": 0.84, "from_the_added_atom_angstrom": 3.2, "bonds": "O at 1.84, O at 2.02, O at 2.03, O at 2.13, O at 2.21, O at 2.22 Å"}, {"atom": "Ti86", "spin": 0.83, "from_the_added_atom_angstrom": 8.4, "bonds": "O at 1.93, O at 2.05, O at 2.06, O at 2.10, O at 2.13, O at 2.19 Å"}], "other_minima": [{"uncorrected_energy_over_this_in_hse06_ev": 0.24, "unpaired_electrons": 2}, {"uncorrected_energy_over_this_in_hse06_ev": 0.26, "unpaired_electrons": 2}, {"uncorrected_energy_over_this_in_hse06_ev": 0.89, "unpaired_electrons": 0}, {"uncorrected_energy_over_this_in_hse06_ev": 0.99, "unpaired_electrons": 0}], "unpaired_electrons_tried_in_either_method": [0, 2], "starts": {"HSE06": 5, "r²SCAN": 11}, "largest_force_ev_per_angstrom": 0.037, "relaxed_positions_of_atoms_that_moved_over_0.15_angstrom": {"O4": [3.9, 2.43, 1.59], "O13": [3.6, 10.77, 0.63], "O16": [7.36, 4.41, 8.82], "O19": [9.75, 5.96, 9.7], "O33": [5.24, 3.89, 10.57], "O36": [2.44, 4.29, 11.34], "O39": [6.39, 4.09, 1.74], "O40": [1.82, 1.53, 0.13], "O44": [10.56, 8.39, -0.29], "O51": [10.94, 9.78, 8.47], "O58": [10.22, 1.35, 10.52], "O61": [9.13, 3.76, 11.4], "Sr64": [2.86, 4.54, 2.51], "Sr78": [11.17, 10.73, 0.32], "Sr84": [1.02, 6.73, -0.26], "Ti87": [6.75, 4.14, 0.05], "Ti98": [3.31, 3.11, -0.33], "Ti103": [9.27, 5.78, 0.31], "Ta105": [2.48, 1.14, 2.0]}}]}